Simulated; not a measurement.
{"formula": "Cr(O2)F2", "space_group": "C2/m", "property": "magnetic ground state among collinear orders", "method": {"name": "r²SCAN+rVV10", "program": "dft", "known_error": "On insulators without a U in our tests, it told rightly whether a magnet has a net moment or is an antiferromagnet in 124 of 135, missed measured ordered moments by 0.4 μB on average, and gave an order to 9 of 22 that really have none. Its competing phases and elements may have used any of our builds. Put on one zero, their energies agreed within 0.13 meV per atom in nine of ten, but about one magnetic run in fifty ended in another state."}, "notes": ["The moments are spins alone, and a site's is that within a sphere whose radius is about 0.4 of its atom's shortest bond.", "Without a U, the gap in r²SCAN+rVV10 of a compound with moments on an open d shell can be several times too narrow."], "caution": "Some of these results are doubtful; see the notes after them.", "structure": {"cell": {"a": 9.611, "b": 2.944, "c": 4.541, "beta": 110.57}, "sites": [["Cr", "2a", 0, 0, 0], ["O", "4i", 0.057, 0, 0.4523], ["F", "4i", 0.3671, 0, 0.9688]], "relaxed_in": "r²SCAN+rVV10", "starting_structure": "a calculated one from the Alexandria database"}, "values": {"magnetic_order": "antiferromagnetic", "kind_of_order_is_decided_in_this_method": true, "net_moment_μB_per_formula_unit": 0.0, "site_moments_μB": {"Cr": [2.31, -2.31], "O": [0.28, -0.28]}, "list_of_orders": [{"order": "the ground state's order (spins opposed in all of the Cr–Cr pairs at 2.94 Å, none at 4.54 Å and half at 5.03 Å)", "energy_meV_per_magnetic_atom": -35}, {"order": "spins opposed in half of the Cr–Cr pairs at 2.94 Å, none at 4.54 Å and 1/4 at 5.03 Å", "energy_meV_per_magnetic_atom": -18.4}, {"order": "parallel spins on Cr with O opposed", "energy_meV_per_magnetic_atom": 0}, {"order": "spins opposed in none of the Cr–Cr pairs at 2.94 Å, none at 4.54 Å and all at 5.03 Å", "energy_meV_per_magnetic_atom": 0.3}]}, "ground_state": {"method": "r²SCAN+rVV10", "program": "dft", "energy_above_hull_meV_per_atom": 207}, "notes_on_the_results": {"notes": ["By their coarse meshes of k-points, the list's energies can be several meV off.", "The crystal's relaxation began in space group P-1 with 5 atoms in the primitive cell, and ended within 0.03 Å of the higher symmetry of space group C2/m.", "Another structure of this formula, a measured one (COD 4339750) in space group P2_1/c, lies 92 meV per atom below the crystal.", "Spins are opposed in all of the Cr–Cr pairs at 2.94 Å. The spins form alternating (1 −1 0) layers, 2.8 Å apart.", "This is the lowest state found from 71 collinear starts. The list's distances and energies, per Cr, are from rougher runs with fewer k-points, on one structure close to the final one. With the two compared states relaxed and with the full k-points, this state lies 32 meV per Cr below the state whose large Cr spins are parallel. Spins are opposed in all of the contacts between its O₂ radicals and their nearest Cr atoms, at 1.93 Å. In the list, each spin on O was started as it lies to its nearest metal spin in this state, unless it has other directions. The list leaves out further states."]}}